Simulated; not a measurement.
{"formula": "Cs3Ag2PbBr9", "space_group": "P-3m1", "property": "optical response and colour of a metal", "method": {"name": "r²SCAN+rVV10", "program": "dft", "known_error": "In our tests on 21 metals, its reflectance near 633 nm missed the measured one by 4 percentage points in the median, but by 19 to 28 in copper, TiN and AuAl₂, and in an earlier test by 38 in VN."}, "notes": ["The spectrum is that of independent particles, without local fields or spin–orbit coupling. The free electrons' damping isn't calculated, but taken as 0.1 eV. The transitions between bands are smeared by 0.1 eV, and their lifetimes, which would smooth peaks and dips, are left out.", "A reflectance is a flat surface's at normal incidence, and the colour is that of its mirror reflection in daylight. They and ε are means over polarisations. The film is free-standing and has that mean ε, and the sunlight is AM1.5G. The sphere is far smaller than the wavelength, and a value for a range is a mean over photon energy. The dip is the lowest clear local minimum from 390 to 750 nm, and its place is only rough.", "The lowest plasmon is taken as the first energy at which ε₁ rises through zero with an ε₂ under 2, or under 5 if that zero is sharp. The strongest peak of energy loss can lie far higher."], "caution": "The crystal's structure or ground state is in some doubt; see the notes after the results.", "values": {"unscreened_plasma_energy_of_free_electrons_eV": 1.81, "least_unscreened_plasma_energy_over_polarisations_eV": 1.66, "polarisation_of_plasmon_and_onset": "across c", "lowest_plasmon_eV": 1.64, "interband_onset_eV": null, "width_of_clear_window_above_plasmon_eV": 0.0, "reflectance_percent": {"450 nm": 5, "550 nm": 7, "633 nm": 5, "650 nm": 5}, "permittivity_at_633_nm": {"ε1": 1.6, "ε2": 1.1}, "dip_in_reflectance": {"wavelength_nm": 460, "reflectance_percent": 5}, "interband_ε2": {"0.5 eV": 12, "0.75 eV": 7.0, "1 eV": 4.5, "1.25 eV": 2.9, "1.5 eV": 1.9, "2 eV": 1.0, "3 eV": 0.33, "5 eV": 2.9}, "colour_CIELAB": {"L*": 30, "a*": -8, "b*": 4, "C*": 8}, "sunlight_absorbed_by_an_opaque_piece_percent": 76, "daylight_through_a_10_nm_film_percent": 88, "width_of_hyperbolic_range_eV": 0.0, "absorption_of_a_small_sphere_in_water_um2_per_um3": {"400 to 700 nm": 7.0, "700 to 1350 nm": 24}, "mean_interband_ε2_from_800_to_2500_nm": 5.1}, "structure": {"cell": {"a": 7.783, "c": 9.57}, "sites": [["Cs", "1a", 0, 0, 0], ["Cs", "2d", "1/3", "2/3", 0.3233], ["Ag", "2d", "1/3", "2/3", 0.8446], ["Pb", "1b", 0, 0, 0.5], ["Br", "3e", 0.5, 0, 0], ["Br", "6i", 0.1722, 0.8278, 0.6712]], "relaxed_in": "r²SCAN+rVV10", "starting_structure": "a calculated one from the Alexandria database"}, "ground_state": {"method": "r²SCAN+rVV10", "program": "dft", "energy_above_hull_meV_per_atom": 18, "magnetic_order": "none"}, "notes_on_the_results": {"notes": ["The free electrons' plasma energy is 1.81 eV (1.9 across c and 1.7 along c). The plasmon is given for light polarised across c, where the crystal conducts best. With the transitions between bands, the lowest plasmon lies at 1.64 eV, where that polarisation's ε₁ rises through zero and ε₂, with the free electrons' part, is 1.5. By axis, the lowest plasmons are: 1.64 eV across c and 1.51 eV along c.", "Up to 8 eV, the mean ε₂ of the transitions between bands has local peaks of 1.3 at 2.4 eV and 3.1 at 4.8 eV. For light polarised across c, the ε₂ of the transitions between bands is already over 1 at 0.3 eV, the lowest energy that is looked at, so no onset is given. But it falls under 1 higher up. Counting only energies below 5 eV, it stays there longest from 2.59 eV, and that stretch ends at 3.87 eV. It is over 1 at the plasmon, so no clear window, in which it would stay under 1, opens there.", "Between 0.5 and 5 eV, a small sphere of it in water absorbs with its most prominent peak at 1.24 eV, where its cross-section for each volume is 31 μm² per μm³ and ε is −2.1 + 3.6i for the polarisation that absorbs most. The sphere's plasmon needs ε₁ near −3.5 and a small ε₂.", "From 1.52 eV to 1.64 eV, ε₁ is negative for one polarisation and positive for another. But to count as hyperbolic it has to be larger in size than ε₂ in both, and no such range is 0.05 eV wide. Within that stretch it comes nearest at 1.56 eV, where ε is −0.35 + 1.8i across c and 0.33 + 1.4i along c.", "The remaining notes are on the crystal's structure and ground state.", "The ground state's Fermi level lies about 0.9 eV below a gap of about 2.0 eV, with 2 holes between them for every 15 atoms.", "In our runs, under 1% of the halogen-rich crystals that began from a measured structure were metals without moments. So the real crystal may distort, split its valences or take moments, and have a gap, though HSE06 seldom opened one in such a metal's own structure."]}, "run_times": {"this_property": ["r²SCAN+rVV10 single point with independent-particle optics (15 atoms, 144 k-points, 206 bands, k·p interpolation between the k-points): 54 s on 16 vCPUs (Intel Xeon)."]}}